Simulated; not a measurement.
{"formula": "V4Cr3", "space_group": "R-3m", "property": "plasma frequency and Fermi velocity", "method": {"name": "r²SCAN", "program": "The DFT code and BoltzTraP2 26.3.1", "known_error": "In our tests on 28 metals, its plasma frequencies missed the measured ones by 13% in the median and were mostly too high, most of all in the magnets Fe and FeSn, at 1.7 and 2.6 times the measured."}, "notes": ["BoltzTraP2 interpolated the bands from 1794 irreducible k-points. The sums over the Fermi surface are at 300 K, without spin–orbit coupling. The plasma frequency is Drude's, unscreened. All electrons are taken to have one mean free path λ, which isn't calculated. Correlations that make electrons heavier are left out.", "These are the figures of the magnetic order that is given, and can change much with that order.", "The remaining notes are on the crystal's structure and ground state.", "r²SCAN puts the magnetic metals Cr, Fe and Co too low in energy beside many of their compounds, so one that has been made can seem unstable, most of all where that element is among its competing phases.", "r²SCAN can give a metal moments that are too large, or that the real one lacks, and can choose the wrong order."], "caution": "The crystal's structure or ground state is in some doubt; see the notes after the results.", "structure": {"cell": {"a": 4.081, "c": 18.394}, "sites": [["V", "6c", 0, 0, 0.2871], ["V", "6c", 0, 0, 0.4288], ["Cr", "3a", 0, 0, 0], ["Cr", "6c", 0, 0, 0.1422]], "relaxed_in": "r²SCAN", "starting_structure": "a calculated one from the Alexandria database"}, "values": {"plasma_frequency_eV": 4.56, "rms_fermi_velocity_1e5_m_per_s": 3.35, "resistivity_times_mean_free_path_1e-16_ohm_m2": 8.87, "lowest_plasma_frequency_eV": 4.33, "highest_plasma_frequency_eV": 4.98, "resistivity_times_mean_free_path_along_best_axis_1e-16_ohm_m2": 7.71, "resistivity_times_mean_free_path_along_worst_axis_1e-16_ohm_m2": 9.59}, "ground_state": {"method": "r²SCAN", "program": "dft", "energy_above_hull_meV_per_atom": 56, "magnetic_order": "antiferromagnetic"}, "notes_on_the_results": {"notes": ["The plasma frequency is 4.33 eV in the ab plane and 4.98 along c, with a root mean square of 4.56. On their own k-mesh, these sums have 0.90 states per eV and atom at the Fermi level.", "The resistivity times λ is 9.59 × 10⁻¹⁶ Ω m² in the ab plane and 7.71 along c, with a harmonic mean of 8.87.", "The remaining notes are on the crystal's structure and ground state.", "Another structure of this formula, one from Alexandria in space group Cm, lies 13 meV per atom below the crystal."]}, "run_times": {"this_property": ["r²SCAN single point with band energies, 8 runs (7 atoms, 1,323 k-points, spin-polarised): from 18 s (bands at 98 k-points) to 41 s (bands at 897 k-points) on 16 vCPUs (AMD EPYC), summing to 3.8 min.", "BoltzTraP2, band interpolation and Boltzmann transport, 4 runs (7 atoms, 12 bands): from 7 s (98 irreducible k-points) to 30 s (1,794 irreducible k-points) on 4 vCPUs (Intel Xeon), summing to 55 s.", "Together these used 65 vCPU-minutes."]}}